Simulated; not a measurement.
{"material": "amorphous Hf₀.₆Al₀.₄O₁.₃₁N₀.₃₃ on 4H-SiC", "family": "amorphous insulators on GaN and silicon carbide", "design": {"channel": "4H-SiC", "host": "Hf", "guest": "Al", "share": 0.4, "nitrogen": 0.2}, "what": "band alignment of amorphous Hf₀.₆Al₀.₄O₁.₃₁N₀.₃₃ on 4H-SiC(0001)", "method": "The line-up is the mean of 10 stacks in r²SCAN, and the insulator's edges are the median of 6 vibrating cells in dielectric-dependent PBE0. All were quenched with the learned potential PET-MAD. The channel's edges are HSE06's, with spin–orbit coupling. The code is our DFT code, but for the channel's lattice and spin–orbit shift and the permittivity, which are VASP's. The interfaces are abrupt, with no interlayer. A stack has a gap if r²SCAN gives it over 0.3 eV at its one k-point. The others are averaged in, and the barriers are unsound if they are the majority. The optical permittivity is from r²SCAN in VASP.", "check_against_measurements": {"summary": "Barriers for holes were compared with 18 photoemission values from three groups, mostly of simple oxides on GaN. A change of insulator within one group's values was 0.63 eV off, against 1.03 eV for predicting no change, but among the metal oxides alone it was hardly better than predicting no change. Barriers for electrons failed the same check (1.6 eV off, no better than no change), and oxynitrides, the interface's own dipole and the other properties are unchecked.", "properties": {"barrier for holes": {"bar": "missed, with an error in a change of 0.63 eV, where 0.5 was allowed and predicting no change gives 1.03", "least_change_taken_as_resolved": "0.65 eV"}}, "failed": {"barrier for electrons": "an error in a change of 1.63 eV, against a bar of 0.50 and 1.60 for predicting no change"}}, "known_limit": "Against 12 measured cases on GaN and SiC, ten of this method's conduction edges were within about 0.8 eV, as often high as low. MgO's was about 3 eV too low, and that of an oxide of Al and Ti 1.5 eV too high. So a change in the barrier for electrons between insulators was no better than predicting none.", "caveats": ["By our own rule, a cell is partly crystallised if its cations' strongest Bragg peak is over half a perfect crystal's. Glassy ones have 0.15 to 0.4 of it, and some lie between.", "The hybrid's gaps of these glasses can miss those of real films by about 2 eV either way. Silica's is 9.9 eV against a measured 8.9 (Afanas'ev and Stesmans, 2000), and MgO's barriers on GaN are 2.3 eV for holes and 0.1 for electrons, against a measured 1.2 and 2.8 (Supardan and colleagues, 2019)."], "against_photoemission": "This very pair wasn't compared. In the check's Al₂Hf₂O₇ on 4H-SiC, the insulator's conduction edge over the channel's valence edge is 0.24 eV below one group's measured value, and the barrier for holes is 1.01 eV above one group's measured value. Nitrogen moves the valence edge, and this design may miss by another amount.", "percent_of_stacks_with_a_gap": 100.0, "channel_gap_ev": 3.137, "values": {"electron_barrier_ev": 0.653, "hole_barrier_ev": 1.276, "insulator_gap_ev": 5.065, "density_g_cm3": 7.179, "optical_permittivity": 4.066}, "standard_errors_of_sampling": {"electron_barrier_ev": 0.074, "hole_barrier_ev": 0.072, "insulator_gap_ev": 0.067, "density_g_cm3": 0.105, "optical_permittivity": 0.041}, "partly_crystallised_but_counted_with_the_rest": {"stacks": "0 of 10", "cells_of_the_glass": "0 of 6"}, "definitions": "The barrier for holes is the channel's valence edge less the insulator's, and that for electrons is the insulator's conduction edge less the channel's. By our own rule, the glass's valence edge passes over one filled level for every 20 anions, which in oxides usually puts it 0.2 to 0.7 eV under the highest, and with nitrogen can put it further. Its conduction edge passes over up to as many empty levels that are spread over fewer than ten atoms.", "run_times": ["r²SCAN and HSE06 on the channel's crystal in our DFT code (8 atoms): 8 s on 16 vCPUs (Intel Xeon).", "melt, quench and vibrations of the glass with PET-MAD, 6 runs (111 atoms): 2,793 to 2,860 s each on 4 vCPUs (AMD EPYC).", "r²SCAN relaxation of the glass in our DFT code, 6 runs (111 atoms): 184 to 657 s each on 16 vCPUs (Intel Xeon).", "levels of the glass in our DFT code, once with HSE06 and twice with dielectric-dependent PBE0, 6 runs (111 atoms): 548 to 743 s each on 16 vCPUs (Intel Xeon).", "melt and quench of the insulator on the channel with PET-MAD, 10 runs (284 atoms): 650 to 2,319 s each on 16 vCPUs (AMD EPYC, Intel Xeon).", "r²SCAN relaxation of the stack in our DFT code, 10 runs (380 atoms): 240 to 732 s each on 16 vCPUs (Intel Xeon)."]}